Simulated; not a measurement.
{"formula": "Sc5Si1.5Sn1.5", "space_group": "P6_3/mcm", "property": "random alloy", "of": {"alloy": "Sc5(Si1-xSnx)3", "x": 0.5}, "method": {"name": "r²SCAN on a special quasirandom cell of 64 atoms, at 0 K and without the entropy of mixing", "program": "The DFT code, and icet 4.0 for the arrangement", "known_error": "We have no test on such alloys, and in our tests on eight alloys of two metals, the mixing energy missed the measured or fitted one by 17 meV per atom on average, and by 48 in Cu–Au."}, "notes": ["Neither end member was found to have moments, and the cell was calculated without spin.", "r²SCAN puts grey tin, the reference for Sn, about 0.1 eV per atom too far below white tin, the metal (against the real difference in Mehl et al., arXiv:2010.07168). So a metal's formation energy can be about 0.1 eV too high for each Sn atom, as our fit to measured intermetallics also finds, with a wide scatter. That changes its energy above the hull only where elemental Sn is a competing phase."], "structure": {"cell": {"a": 8.159, "c": 5.972}, "sites": [["Sc", "4d", "1/3", "2/3", 0], ["Sc", "6g", 0.2396, 0, 0.25], [{"Si": 0.5, "Sn": 0.5}, "6g", 0.6059, 0, 0.25]], "relaxed_in": "r²SCAN", "starting_structure": "one between the relaxed Sc5Si3 and Sc5Sn3, both begun in the structure of Sc5Si3, which is a calculated one from the Materials Project"}, "values": {"mixing_energy_meV_per_atom": 23.3, "interaction_parameter_eV_per_shared_site": 0.248, "formation_energy_eV_per_atom": -0.758, "density_g_per_cm3": 4.29, "volume_Å3_per_atom": 21.52, "volume_above_vegards_law_percent": 0.2}, "ground_state": {"method": "r²SCAN", "program": "dft", "energy_above_hull_meV_per_atom": 23}, "notes_on_the_results": {"notes": ["The mixing energy takes the end members on the cell's own k-points, and would be 23.3 meV per atom with them on their usual meshes. In our tests on small cells of metals, the k-points left errors of up to 4 meV per atom in the mixing energy.", "The structure is the supercell's average, in Sc5Si3's symmetry, and the atoms lie up to 0.22 Å from its sites. A learned potential took the relaxation's first steps, and DFT finished it.", "The formation energy is relative to hcp Sc (ferromagnetic in r²SCAN, unlike the real metal; the moments lower that metal by about 40 meV per Sc atom), diamond Si and grey Sn."]}, "run_times": {"this_property": ["r²SCAN single point, 7 runs (16 atoms): from 8 s (150 k-points, light settings) to 27 s (150 k-points, spin-polarised, light settings) on 4 vCPUs (AMD EPYC), summing to 1.8 min.", "r²SCAN single point, 6 runs: from 8 s (16 atoms, 441 k-points) to 37 s (32 atoms, 108 k-points, spin-polarised, light settings) on 16 vCPUs (AMD EPYC), summing to 1.9 min.", "r²SCAN relaxation (16 atoms, 175 k-points, 3 steps): 6 s on 16 vCPUs (AMD EPYC).", "r²SCAN single point with band energies (16 atoms, 175 k-points, bands at 92 k-points): 11 s on 16 vCPUs (AMD EPYC).", "The learned potential PET-MAD, first guess at the structure, which DFT may not use (16 atoms): 13 s on 4 vCPUs (AMD EPYC).", "r²SCAN single point, 10 runs (16 atoms): from 18 s (150 k-points, light settings) to 1.9 min (300 k-points) on 4 vCPUs (Intel Xeon), summing to 10 min.", "r²SCAN single point, 7 runs: from 24 s (16 atoms, 150 k-points, spin-polarised, light settings) to 6.5 min (64 atoms, 75 k-points) on 16 vCPUs, summing to 11 min.", "r²SCAN relaxation, 2 runs (5 steps): 11 s (16 atoms, 150 k-points) and 4.2 min (64 atoms, 36 k-points) on 16 vCPUs (Intel Xeon).", "r²SCAN single point with band energies (16 atoms, 175 k-points, bands at 78 k-points): 21 s on 16 vCPUs (Intel Xeon).", "The learned potential PET-MAD, relaxations of the shaken end members, with the choice of their supercell (64 atoms): 40 s on 4 vCPUs (AMD EPYC).", "icet and the learned potential PET-MAD, search for a special quasirandom structure, and its relaxation to start DFT from (64 atoms): 39 s on 4 vCPUs (AMD EPYC).", "Together these used 5.6 vCPU-hours.", "Its runs, timed or not, include those on its pure end members."]}}